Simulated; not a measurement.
{"about": "The threshold displacement energy is the least kinetic energy that one atom of a crystal has to be given for a defect to be left behind. It decides which ions and electrons damage the crystal in plasma etching, ion implantation and electron microscopy, and it depends strongly on the direction of the kick.", "case": "Ga, bonded to 4 Sb, in GaSb (zinc blende structure), kicked in one direction (random direction 1, along [−1 1 0.2], 43° from pointing at a bonded neighbour)", "series": ["Displacing Ga, bonded to 4 Sb, in GaSb (zinc blende structure), as the kick's direction (indexed in cubic axes) changes", "Displacing an atom A, bonded to 4 X, in crystals AX of the zinc blende structure, with the kick's direction fixed (random direction 1, along [−1 1 0.2], 43° from pointing at a bonded neighbour), as the crystal changes"], "method": "Born–Oppenheimer molecular dynamics in r²SCAN, in VASP (plane waves to 300 eV, the PAW files Ga, Sb, one mean-value k-point, no spin, and Gaussian smearing of 0.1 eV), in a cell of 144 atoms at the lattice constants of r²SCAN. One atom of the relaxed crystal is given the kick, and our own velocity Verlet integrator moves the atoms on VASP's forces. Friction on the half of the atoms that lie farthest from the kick stands in for the rest of the crystal. A trajectory ends once every atom is back on a site of its own element, though not necessarily its first one, or once the damage has stopped changing. What is left is then relaxed, and counts as damage if an atom is still out of place and the cell lies over 0.5 eV above the perfect one. The kick is raised in strides of 20%, or more while no atom gets far, and the first stride that leaves damage is halved. Where an atom first went over 1.8 bonds and came back, at under two thirds of the threshold, the kicks 9.5% on either side are tried too.", "limits": "The nuclei are classical and start at rest, with no thermal or zero-point motion, which would blur the threshold. The electrons stay in their lowest state without spin, so excited states and doping play no part. The cell as a whole is neutral, though a vacancy and an interstitial in it can take opposite charges. Damage counts as lasting if it's still there at the end, however small the barrier to its healing, so much of it may not survive at room temperature. A stronger kick doesn't always leave more damage, and a narrow window of damage can be missed between the kicks that were tried, or below them.", "tests_of_the_method": "The cell's size, the friction and the rules for ending a trajectory were tested without DFT, on 180 thresholds in eight classical models of Si, diamond, SiC, GaN, CdTe, quartz and MgO, against longer runs in cells of about 4,000 atoms with no friction, and with the damage relaxed in both. Of the thresholds for any damage, 60% were the same and 86% within 20%, but 8% differed by over a factor of 1.5, and those for a vacancy and an interstitial did about as well. In the same models a search in steps of 9.5% found a lower window of damage in a tenth of the cases, a median 30% lower. The PAW files' errors at short range are from two free atoms' energy in r²SCAN, in VASP at 400 eV, less that with all electrons, in PySCF. Of 24 relaxed vacancy–interstitial pairs that were drawn at random (in Al2O3, AlN, GaAs, Ge, MgO, Si3N4, SiC, SiGe, SiO2), and run for 0.5 ps at about 250 K, 24 lasted. ", "lab_check": "In tetrahedral semiconductors this method passed its check against measurements. It sets r²SCAN's least threshold for a vacancy and an interstitial, over 10 to 16 directions, against one study's least threshold for each atom, as measured by irradiation with electrons: Si in Si, 10.4 against 12.9 eV (−19%, Loferski and Rappaport, Phys. Rev. 111, 432 (1958)); Ge in Ge, 9.52 against 14.5 eV (−34%, Loferski and Rappaport, Phys. Rev. 111, 432 (1958)); C in diamond, 31.1 against 35 eV (−11%, Phys. Rev. B 14, 3690 (1976)); C in SiC (3C), 18 against 21 eV (−14%, Limoge, C. R. Physique 9, 370 (2008)); As in GaAs, 10.4 against 10 eV (+4%, Barry et al., IEEE Trans. Nucl. Sci. 37, 1726 (1990)); P in InP, 10.4 against 8 eV (+30%, Massarani and Bourgoin, Phys. Rev. B 34, 2470 (1986)); Ga in GaN, 23.7 against 19 eV (+25%, IEEE Trans. Nucl. Sci. (2002)). The median error is 19%, against a pass mark of 25%. Of the 13 pairs whose measured values differ by a factor of 1.5 or more, 11 are in the right order, against a mark of 80%, and the error in their log ratios is 32% of those ratios' size, against a mark of 50%. Our rule for an empty site was changed after InP's first results had been seen. That is 7 of the 14 atoms that were planned, and the rest were left out for their cost and their little use in chips. Indium in InP wasn't among them, as its two measurements disagree (3 to 4 eV, and 6.7), but our 10.4 eV is at least 55% over both, and with 6.7 the pairs' order would just miss its mark. Our damage may be among any element and has to last only a picosecond or less, whereas a measurement is put down to one element, and sees only defects that last far longer.", "crystal_in_r²SCAN": {"name": "GaSb (zinc blende structure)", "axes_in_which_directions_are_indexed_Å": {"a": [6.133, 0.0, 0.0], "b": [0.0, 6.133, 0.0], "c": [0.0, 0.0, 6.133]}, "volume_per_atom_Å³": 28.84, "masses_Da": {"Ga": 69.72, "Sb": 121.76}, "shortest_distance_between_the_supercell's_images_Å": 17.9, "the_struck_atom's_bonds_Å": {"Sb": [2.66, 2.66, 2.66, 2.66]}, "the_struck_atom's_Bader_charge": 0.31, "mean_Bader_charges": {"Ga": 0.31, "Sb": -0.31}}, "direction": {"name": "random direction 1, along [−1 1 0.2], 43° from pointing at a bonded neighbour", "unit_vector": [-0.699, 0.702, 0.137], "atoms_near_its_line": [{"element": "Sb", "ahead_Å": 0.21, "aside_Å": 2.65}, {"element": "Sb", "ahead_Å": 0.21, "aside_Å": 2.65}, {"element": "Sb", "ahead_Å": 1.94, "aside_Å": 1.82}, {"element": "Ga", "ahead_Å": 4.3, "aside_Å": 0.6}, {"element": "Sb", "ahead_Å": 4.5, "aside_Å": 2.36}, {"element": "Sb", "ahead_Å": 4.51, "aside_Å": 2.35}]}, "threshold_displacement_energy_in_r²SCAN": {"for_any_lasting_damage": {"eV": 7.24, "between_eV": [6.91, 7.57]}, "for_a_vacancy_and_an_interstitial": {"eV": 7.24, "between_eV": [6.91, 7.57]}, "about": "Each is the middle of the two kicks that it lies between. The second needs an empty site: one that is left over when as many sites as possible are each given an atom of their own, within 0.8 of their shortest bond, or 0.65 for an atom of another element that has a nearer site. The second is usually sought up to three times the first, or 153 eV. The first also counts switched bonds and swapped atoms, if they cost over 0.5 eV. Either counts damage among any of the crystal's elements, and not only the struck one."}, "kicks_tried_in_r²SCAN": [{"kick_eV": 6.91, "outcome": "no damage: the crystal healed", "farthest_move_of_the_struck_atom_Å": 3.62, "most_kinetic_energy_of_another_atom_eV": 1.1, "fs": 777, "steps": 134, "drift_in_energy_as_percent_of_the_kick": 0.5}, {"kick_eV": 7.57, "outcome": "damage (empty sites: 1 Ga; atoms between sites or sharing one: 1 Ga)", "farthest_move_of_the_struck_atom_Å": 5.53, "most_kinetic_energy_of_another_atom_eV": 1.0, "stored_energy_eV": 4.07, "fs": 853, "steps": 131, "drift_in_energy_as_percent_of_the_kick": -0.1}, {"kick_eV": 8.29, "outcome": "damage (empty sites: 1 Ga; atoms between sites or sharing one: 1 Ga)", "farthest_move_of_the_struck_atom_Å": 5.5, "most_kinetic_energy_of_another_atom_eV": 1.1, "stored_energy_eV": 4.07, "fs": 883, "steps": 137, "drift_in_energy_as_percent_of_the_kick": -0.1}], "course_of_the_weakest_damaging_kick_in_r²SCAN": {"kick_eV": 7.57, "columns": ["fs", "the struck atom's distance from its site, Å", "its kinetic energy, eV", "the cell's potential energy, eV"], "rows": [[5.19, 0.24, 7.36, 0.21], [7.68, 0.35, 7.13, 0.44], [12.8, 0.57, 6.44, 1.11], [18.22, 0.79, 5.55, 1.92], [27.2, 1.12, 4.44, 2.64], [40.33, 1.53, 4.03, 2.4], [57.77, 2.03, 3.28, 3.12], [86.39, 2.75, 2.12, 4.43], [132.92, 3.56, 0.49, 5.78], [192.92, 4.01, 0.14, 6.48], [290.42, 4.53, 0.13, 6.3], [440.42, 5.44, 0.03, 5.03], [650.42, 5.42, 0.06, 5.54]], "highest_potential_energy": {"eV": 6.78, "as_percent_of_the_kick": 90, "fs": 222.9, "the_struck_atom's_distance_from_its_site_Å": 4.18}, "most_kinetic_energy_of_another_atom": {"element": "Sb", "eV": 1.05, "fs": 43.7}, "closest_approaches_Å": {"Ga–Ga": 2.61, "Ga–Sb": 2.15, "Sb–Sb": 3.12}, "error_of_the_PAW_files_for_two_free_atoms_that_close_as_percent_of_the_kick": {"Ga–Sb": -0.5}}, "what_it_leaves_in_r²SCAN": {"kick_eV": 7.57, "the_struck_atom_ends": "between sites, 5.2 Å from its start", "empty_sites": [{"element": "Ga", "from_the_struck_atom's_site_Å": 0.0}], "atoms_out_of_place": 1, "those_atoms": [{"atom": "the struck Ga (number 0)", "moved_Å": 5.19, "nearest_site": "Sb", "from_that_site_Å": 2.6, "from_the_nearest_empty_site_or_its_periodic_image_Å": 5.19, "neighbours_Å": [["Sb", 2.75], ["Sb", 2.75], ["Sb", 2.76], ["Sb", 2.79]]}], "atoms_that_took_a_like_atom's_site": 0, "stored_energy_eV": 4.07, "stored_as_percent_of_the_kick": 54}, "energies_by_method": {"about": "Single points in VASP, without spin, on the r²SCAN structures from the kick of 7.57 eV, each less the perfect cell's energy in the same method. They show how far the methods agree on the energies behind the threshold, and aren't thresholds themselves.", "potential_energy_of_its_highest_frame": {"r²SCAN": {"eV": 6.78}, "PBEsol": {"eV": 5.65, "percent_over_r²SCAN": -16.6}, "RPBE": {"eV": 5.7, "percent_over_r²SCAN": -15.8}, "HSE06": {"eV": 7.18, "percent_over_r²SCAN": 5.9}, "with_other_settings": {"r²SCAN on four k-points": {"eV": 6.73, "percent_over_r²SCAN": -0.6}, "r²SCAN at 500 eV, with the PAW files Ga_d_GW, Sb_d_GW": {"eV": 6.75, "percent_over_r²SCAN": -0.4}}, "the_methods_agree_on_its_sign": true}, "energy_stored_in_the_relaxed_damage": {"r²SCAN": {"eV": 4.07}, "PBEsol": {"eV": 3.17, "percent_over_r²SCAN": -22.1}, "RPBE": {"eV": 3.13, "percent_over_r²SCAN": -23.0}, "HSE06": {"eV": 4.65, "percent_over_r²SCAN": 14.4}, "with_other_settings": {"r²SCAN on four k-points": {"eV": 4.0, "percent_over_r²SCAN": -1.7}, "r²SCAN at 500 eV, with the PAW files Ga_d_GW, Sb_d_GW": {"eV": 4.06, "percent_over_r²SCAN": -0.3}}, "the_methods_agree_on_its_sign": true}, "spin": "In r²SCAN, a start from parallel moments on the atoms around the damage finds no lower state with spin."}, "projectiles_from_r²SCAN's_threshold_for_any_damage": {"about": "The least energy with which each could hand a free atom of this element 7.24 eV, in one head-on collision. These aren't a real ion's thresholds: it loses energy on its way in and pushes on several atoms at once, but in a compound can hand on more by way of another element's atom.", "ions_eV": {"H": 129.0, "He": 35.3, "B": 15.6, "F": 10.8, "Ar": 7.82, "As": 7.25, "Xe": 7.99}, "electron_keV": 193.0}, "repeats": [{"method": "PBEsol in place of r²SCAN, at its own lattice constants", "about": "Its search began at the main one's two deciding kicks, and has the same steps of 9.5%, so a smaller change may not show. Even two runs of one kick with the same settings can end differently, as tiny differences grow, so a change needn't come from what was altered.", "threshold_for_any_lasting_damage_eV": 6.61, "percent_over_the_main_one": -9, "kicks_that_left_no_damage_eV": [5.76, 6.31], "kicks_that_left_damage_eV": [6.91, 7.57]}], "structures": {"about": "Lengths are in Å, positions are Cartesian, and atoms are counted from 0.", "primitive_cell": {"symbols": ["Ga", "Sb"], "cell": [[0.0, 3.0667, 3.0667], [3.0667, 0.0, 3.0667], [3.0667, 3.0667, 0.0]], "positions": [[3.0667, 0.0, 3.0667], [1.5333, 1.5333, 1.5333]]}, "struck_atom_of_the_primitive_cell": 0, "supercell_in_primitive_vectors": [[-5, 2, 2], [-2, 5, -1], [2, 1, -5]], "struck_atom_of_the_supercell": {"number": 0, "starts_at": [18.4, -12.267, 0.0]}, "supercell_after_the_kick_of_7.57_eV": {"symbols": ["Ga", "Sb", "Ga", "Sb", "Ga", "Sb", "Ga", "Sb", "Ga", "Sb", "Ga", "Sb", "Ga", "Sb", "Ga", "Sb", "Ga", "Sb", "Ga", "Sb", "Ga", "Sb", "Ga", "Sb", "Ga", "Sb", "Ga", "Sb", "Ga", "Sb", "Ga", "Sb", "Ga", "Sb", "Ga", "Sb", "Ga", "Sb", "Ga", "Sb", "Ga", "Sb", "Ga", "Sb", "Ga", "Sb", "Ga", "Sb", "Ga", "Sb", "Ga", "Sb", "Ga", "Sb", "Ga", "Sb", "Ga", "Sb", "Ga", "Sb", "Ga", "Sb", "Ga", "Sb", "Ga", "Sb", "Ga", "Sb", "Ga", "Sb", "Ga", "Sb", "Ga", "Sb", "Ga", "Sb", "Ga", "Sb", "Ga", "Sb", "Ga", "Sb", "Ga", "Sb", "Ga", "Sb", "Ga", "Sb", "Ga", "Sb", "Ga", "Sb", "Ga", "Sb", "Ga", "Sb", "Ga", "Sb", "Ga", "Sb", "Ga", "Sb", "Ga", "Sb", "Ga", "Sb", "Ga", "Sb", "Ga", "Sb", "Ga", "Sb", "Ga", "Sb", "Ga", "Sb", "Ga", "Sb", "Ga", "Sb", "Ga", "Sb", "Ga", "Sb", "Ga", "Sb", "Ga", "Sb", "Ga", "Sb", "Ga", "Sb", "Ga", "Sb", "Ga", "Sb", "Ga", "Sb", "Ga", "Sb", "Ga", "Sb", "Ga", "Sb"], "cell": [[12.2667, -9.2, -9.2], [12.2667, -9.2, 9.2], [-12.2667, -9.2, 9.2]], "positions": [[15.41, -9.26, 2.99], [17.11, -10.94, -1.35], [18.31, -15.28, 3.0], [17.12, -13.62, 1.31], [18.39, -18.39, 6.12], [16.87, -16.86, 4.59], [21.48, -15.34, 6.12], [19.96, -13.84, 4.55], [18.4, -21.47, 9.2], [16.87, -19.93, 7.67], [12.28, -9.22, -3.09], [10.75, -7.67, -4.61], [12.21, -12.38, -0.11], [10.72, -10.73, -1.55], [15.42, -9.26, -0.15], [13.81, -7.67, -1.56], [12.28, -15.35, 3.07], [10.72, -13.83, 1.54], [15.43, -12.4, 2.99], [13.76, -10.82, 1.44], [12.25, -18.42, 6.15], [10.74, -16.87, 4.59], [15.33, -15.35, 6.13], [13.82, -13.81, 4.58], [18.51, -12.38, 6.19], [16.96, -10.82, 4.65], [12.24, -21.46, 9.2], [10.69, -19.94, 7.67], [15.33, -18.4, 9.21], [13.79, -16.88, 7.67], [18.41, -15.34, 9.21], [16.86, -13.82, 7.68], [12.25, -24.51, 12.26], [10.7, -22.99, 10.73], [9.19, -9.2, -0.01], [7.67, -7.67, -1.54], [6.13, -15.34, 3.07], [4.6, -13.8, 1.54], [9.19, -12.27, 3.05], [7.66, -10.73, 1.53], [12.21, -9.23, 3.03], [10.72, -7.66, 1.51], [6.05, -18.45, 6.2], [4.61, -16.87, 4.6], [9.22, -15.33, 6.11], [7.67, -13.8, 4.59], [12.29, -12.27, 6.12], [10.72, -10.75, 4.61], [15.37, -9.24, 6.19], [13.79, -7.66, 4.6], [9.13, -18.46, 9.27], [7.7, -16.9, 7.62], [12.26, -15.35, 9.2], [10.75, -13.81, 7.65], [15.33, -12.27, 9.21], [13.78, -10.74, 7.68], [9.13, -21.4, 12.19], [7.48, -20.13, 10.52], [12.26, -18.41, 12.26], [10.72, -16.89, 10.73], [3.07, -12.26, 3.06], [1.52, -10.74, 1.53], [6.14, -9.19, 3.08], [4.6, -7.67, 1.54], [9.19, -6.13, 3.07], [7.67, -4.59, 1.54], [3.07, -15.33, 6.11], [1.53, -13.79, 4.59], [6.14, -12.25, 6.12], [4.6, -10.72, 4.6], [9.19, -9.2, 6.14], [7.67, -7.66, 4.62], [6.26, -15.26, 9.09], [4.6, -13.78, 7.64], [9.23, -12.25, 9.19], [7.66, -10.73, 7.68], [12.26, -9.17, 9.21], [10.7, -7.65, 7.68], [6.29, -18.46, 12.2], [4.7, -16.8, 10.64], [9.23, -15.34, 12.27], [7.71, -13.78, 10.74], [12.29, -12.26, 12.27], [10.74, -10.71, 10.74], [9.22, -18.41, 15.33], [7.69, -16.87, 13.81], [3.08, -6.13, 3.08], [1.53, -4.62, 1.54], [6.13, -3.07, 3.09], [4.59, -1.54, 1.54], [-0.01, -12.26, 6.12], [-1.56, -10.74, 4.57], [3.08, -9.19, 6.15], [1.54, -7.67, 4.59], [6.19, -6.08, 6.19], [4.61, -4.6, 4.63], [0.01, -15.34, 9.18], [-1.53, -13.8, 7.66], [3.07, -12.25, 9.19], [1.52, -10.73, 7.66], [6.14, -9.17, 9.2], [4.61, -7.64, 7.66], [9.12, -6.06, 9.15], [7.48, -4.44, 7.82], [3.1, -15.27, 12.23], [1.51, -13.78, 10.72], [6.14, -12.25, 12.25], [4.6, -10.72, 10.72], [9.19, -9.18, 12.26], [7.66, -7.63, 10.74], [6.14, -15.34, 15.32], [4.62, -13.78, 13.8], [9.19, -12.27, 15.32], [7.66, -10.72, 13.79], [6.13, -18.41, 18.41], [4.61, -16.86, 16.88], [3.07, 0.0, 3.07], [1.53, 1.55, 1.54], [0.02, -6.14, 6.12], [-1.52, -4.59, 4.6], [3.17, -3.01, 6.2], [1.58, -1.55, 4.62], [-3.05, -12.27, 9.21], [-4.58, -10.73, 7.68], [0.02, -9.18, 9.21], [-1.52, -7.66, 7.66], [3.16, -6.07, 9.27], [1.6, -4.63, 7.64], [-0.02, -12.26, 12.27], [-1.53, -10.71, 10.74], [3.06, -9.2, 12.28], [1.57, -7.65, 10.73], [-0.06, -15.28, 15.38], [-1.57, -13.78, 13.81], [3.07, -12.26, 15.33], [1.52, -10.74, 13.81], [3.07, -15.33, 18.41], [1.54, -13.79, 16.87], [-3.07, -6.15, 9.19], [-4.6, -4.6, 7.66], [-3.08, -9.21, 12.29], [-4.6, -7.68, 10.74], [-3.16, -12.3, 15.4], [-4.62, -10.72, 13.83]]}}, "run_times": ["r²SCAN relaxation of the crystal's own cell in VASP (2 atoms): 38 s on 16 vCPUs (AMD EPYC).", "r²SCAN relaxation in VASP (144 atoms): 487 s on 32 vCPUs (AMD EPYC).", "a leg of a r²SCAN trajectory in VASP, 6 runs (144 atoms): 702 to 3,671 s each on 32 vCPUs (AMD EPYC, Intel Xeon).", "r²SCAN relaxation after a trajectory, in VASP, 2 runs (144 atoms): 377 to 584 s each on 32 vCPUs (AMD EPYC, Intel Xeon).", "single points in VASP (r²SCAN, PBEsol, RPBE), 3 runs (144 atoms): 171 to 536 s each on 32 vCPUs (AMD EPYC, Intel Xeon).", "single point in VASP (r²SCAN), 7 runs (144 atoms): 226 to 3,014 s each on 32 vCPUs (AMD EPYC, Intel Xeon).", "single points in VASP (r²SCAN, HSE06), 3 runs (144 atoms): 1,754 to 2,427 s each on 32 vCPUs (AMD EPYC, Intel Xeon).", "r²SCAN single point in VASP, with Bader's charges by critic2 (144 atoms): 167 s on 32 vCPUs (Intel Xeon).", "PBEsol relaxation of the crystal's own cell in VASP (2 atoms): 10 s on 16 vCPUs (AMD EPYC).", "PBEsol relaxation in VASP (144 atoms): 175 s on 32 vCPUs (AMD EPYC).", "a leg of a PBEsol trajectory in VASP, 4 runs (144 atoms): 1,850 to 2,577 s each on 32 vCPUs (AMD EPYC, Intel Xeon).", "PBEsol relaxation after a trajectory, in VASP, 3 runs (144 atoms): 178 to 221 s each on 32 vCPUs (AMD EPYC, Intel Xeon)."]}